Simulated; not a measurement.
{"formula": "BiCdO2I", "space_group": "P2_1/m", "property": "refractive index and optical absorption", "method": {"name": "r²SCAN+rVV10 by independent particles, moved to HSE06's gap, without excitons, local fields, phonons or spin–orbit coupling", "program": "dft", "known_error": "In our tests on 54 crystals with direct gaps over 1.2 eV, it missed the refractive index measured below the gap by 3% on average, while Abbe numbers were about a quarter too high, and absorption near the edge was often only half the measured."}, "notes": ["The onsets share the error of HSE06's gap. In our tests on 56 compounds of Tl, Pb or Bi, HSE06 without spin–orbit coupling missed the measured gap by 0.5 eV on average, and was usually too wide.", "Coordinates of k are in the reciprocal axes of the conventional cell.", "The remaining notes are on the crystal's structure and ground state.", "Without spin–orbit coupling, a wide gap in r²SCAN+rVV10 of an oxide of Bi is typically within about 10% of the measured edge of absorption.", "With spin–orbit coupling a gap in r²SCAN+rVV10 is usually too narrow, so it needn't be nearer the real one than the gap without."], "caution": "Some of these results are doubtful; see the notes after them.", "values": {"refractive_index_at_long_wavelengths": 2.29, "electronic_permittivity": 5.25, "refractive_index_at_589_nm": 2.4, "refractive_index_at_589_nm_by_polarisation": {"along b": 2.34, "at 49° from c": 2.39, "at 40° from a": 2.48}, "birefringence_at_long_wavelengths": 0.12, "birefringence_at_589_nm": 0.139, "abbe_number": 15, "onset_of_direct_absorption_at_1_per_μm_eV": 3.43, "onset_above_band_gap_eV": 0.33, "onset_of_direct_absorption_at_10_per_μm_eV": 3.77, "direct_absorption_at_589_nm_per_μm": 0, "efficiency_of_an_ideal_solar_cell_0.5_μm_thick_by_direct_absorption_percent": 1.4}, "structure": {"cell": {"a": 6.829, "b": 4.211, "c": 7.692, "beta": 98.95}, "sites": [["Bi", "2e", 0.1666, 0.25, 0.3989], ["Cd", "2e", 0.1344, 0.25, 0.8962], ["O", "2e", -0.0095, 0.25, 0.1426], ["O", "2e", 0.9625, 0.25, 0.5976], ["I", "2e", 0.5173, 0.25, 0.7877]], "relaxed_in": "r²SCAN+rVV10", "starting_structure": "a calculated one from the Alexandria database"}, "ground_state": {"method": "r²SCAN+rVV10", "program": "dft", "energy_above_hull_meV_per_atom": 20, "magnetic_order": "none"}, "notes_on_the_results": {"notes": ["Every transition is moved up by 0.57 eV, which makes the least direct gap 3.43 eV, as in HSE06. The band gap in HSE06 is 3.09 eV, and without phonons nothing is absorbed between the two.", "The transition across r²SCAN+rVV10's least direct gap, at the zone-boundary point k = (0, 0, 0.5), is allowed: its Kane energy 2|p|²/m is 1.92 eV, as a mean over polarisations.", "The polarisations' onsets lie close together: their spread, from where one reaches 1 per μm to where all do, is 0.07 eV.", "Up to 10 eV, the mean ε₂, smoothed by 0.1 eV, has peaks of 7.5 at 5.1 eV and 8.8 at 5.9 eV.", "Sunlight (AM1.5G) offers 1.4 mA/cm² above the band gap of 3.09 eV, of which a film 500 nm thick on a mirror, with no reflection at its front, absorbs 0.5 by direct transitions. With only the radiative loss of a perfect absorber with that gap, a film's efficiency would be 1.4%. With so indirect a gap a real film also absorbs with a phonon's help, as silicon does, and could be far more efficient.", "Spin–orbit coupling, which is left out, narrows the least direct gap by 0.41 eV, and may move the onsets by as much. A solar cell's efficiency could be far from this one.", "The remaining notes are on the crystal's structure and ground state.", "The crystal lies 20 meV per atom above another structure of this formula, one from our own calculations in space group C2/m."]}, "run_times": {"this_property": ["HSE06 single point with band energies (10 atoms, 50 k-points, bands at 7 k-points): 25 s on 16 vCPUs (Intel Xeon).", "r²SCAN+rVV10 single point with independent-particle optics (10 atoms, 80 k-points, 106 bands, k·p interpolation between the k-points): 45 s on 4 vCPUs (AMD EPYC).", "r²SCAN+rVV10 single point with independent-particle optics (10 atoms, 80 k-points, 1 k-point for the optics, 20 empty bands): 20 s on 4 vCPUs (AMD EPYC).", "Together these used 11 vCPU-minutes."]}}